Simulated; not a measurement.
{"formula": "InF3", "space_group": "R-3c", "property": "relaxed structure and ground state", "method": {"name": "PBE0", "program": "dft", "in_general": "The crystal is relaxed with density functional theory in a plane-wave PAW code, using PBE0, a hybrid functional with a quarter of exact exchange, with spin. DFT starts from a learned potential's guess (PET-MAD or PET-OMat) where that lies near the starting structure, and from the starting structure too where the guess goes far. A few collinear magnetic orders are tried wherever a moment survives, and the relaxation keeps the starting symmetry unless such an order lowers it. All this is at 0 K, for perfectly ordered crystals, without zero-point energy, spin–orbit coupling, a Hubbard U or long-range dispersion forces. Here r²SCAN relaxes each crystal first and searches its magnetic orders. PBE0 then relaxes it again on a coarser k-mesh, and its energy is corrected to the usual mesh by the change that r²SCAN shows between the two. In HSE06, where we tested it, that leaves an error of about 2 meV per atom in an insulator, and up to 20 in a metal. Where both functionals give a crystal no moments and a gap of over 0.15 eV, and r²SCAN shows that the coarser mesh displaces its structure, that is corrected in the same way."}, "values": {"volume_Å3_per_atom": 16.44, "density_g_per_cm3": 4.34, "formation_energy_eV_per_atom": -2.675, "band_gap_eV": 7.08, "least_direct_gap_eV": 7.08, "magnetic_order": "none"}, "structure": {"cell": {"a": 5.631, "c": 14.373}, "sites": [["In", "6b", 0, 0, 0], ["F", "18e", 0.4154, 0, 0.25]], "relaxed_in": "PBE0", "starting_structure": "a measured one from the Crystallography Open Database", "before_relaxation": {"space_group": "R-3c", "cell": {"a": 5.41, "c": 14.377}, "sites": [["In", "6b", 0, 0, 0], ["F", "18e", 0.3916, 0, 0.25]]}}, "measured": ["Measured at an unlisted temperature: a = 5.410 Å and c = 14.377 Å (Hoppe and Kissel, Journal of Fluorine Chemistry 24, 327, 1984; COD 1535574). The relaxed volume is 8.3% larger. In the measured cell, the relaxed fractional coordinates put every atom within 0.13 Å of its measured place."], "notes_on_the_results": {"notes": ["Relaxed InF₃: space group R-3c, 8 atoms in the primitive cell, 16.44 Å³ per atom, 4.34 g/cm³", "Neighbours: In has 6 F at 2.07 Å [InF₆ octahedron]. F has 2 In at 2.07 Å (153° apart).", "DFT ends in this structure both from the starting structure and from a learned potential's guess.", "Formation energy: −2.675 eV per atom, from tetragonal In (space group I4/mmm) and F₂ molecules.", "Magnetism: no moments.", "r²SCAN had relaxed the crystal to 14.78 Å³ per atom.", "Band gap (PBE0): 7.08 eV, direct, at Γ. The valence bands are as high at the zone-boundary point k = (0, 0.5, 1), to within 0.01 eV. On this structure r²SCAN's gap is 5.07 eV, and its least direct gap is 5.09 eV. Here k is in the reciprocal axes of the conventional cell."]}, "run_times": {"this_calculation": ["r²SCAN single point, 5 runs (8 atoms): from 2 s (3×3×3 k-mesh) to 13 s (108 k-points, spin-polarised) on 4 vCPUs, summing to 35 s.", "r²SCAN relaxation, 2 runs (8 atoms, 7 steps): 17 s (4×4×4 k-mesh) and 18 s (108 k-points) on 4 vCPUs (Intel Xeon).", "PBE0 relaxation, 2 runs (8 atoms, 3×3×3 k-mesh): 20 s (2 steps) and 32 s (8 steps) on 16 vCPUs (AMD EPYC).", "r²SCAN single point with band energies, 2 runs (8 atoms, 4×4×4 k-mesh): 2 s (bands at 9 k-points) and 4 s (bands at 61 k-points) on 4 vCPUs (AMD EPYC).", "PBE0 single point with band energies (8 atoms, 50 k-points, bands at 1 k-point): 10 s on 16 vCPUs (AMD EPYC).", "Together these used 22 vCPU-minutes."]}}